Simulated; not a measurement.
{"formula": "Mg2CoRhSb2", "space_group": "Ibam", "property": "band gap", "method": {"name": "HSE06, without phonons or spin–orbit coupling", "program": "dft", "known_error": "In our tests HSE06 closed several narrow gaps, of up to 0.3 eV, and an optical one of 0.75 eV. A zero can also be false where the real crystal has a lower symmetry."}, "notes": ["The run keeps the crystal's symmetry, so it could miss a gap that needs orbitals or charges to order.", "The remaining notes are on the crystal's structure and ground state.", "r²SCAN puts the magnetic metals Cr, Fe and Co too low in energy beside many of their compounds, so one that has been made can seem unstable, most of all where that element is among its competing phases.", "r²SCAN can give a metal moments that are too large, or that the real one lacks, and can choose the wrong order."], "caution": "The crystal's structure or ground state is in some doubt; see the notes after the results.", "structure": {"cell": {"a": 6.098, "b": 12.39, "c": 6.013}, "sites": [["Mg", "8j", 0.2428, 0.3612, 0], ["Co", "4a", 0, 0, 0.25], ["Rh", "4b", 0.5, 0, 0.25], ["Sb", "8j", 0.2307, 0.1264, 0]], "relaxed_in": "r²SCAN", "starting_structure": "a calculated one from the Alexandria database"}, "values": {"band_gap_eV": 0.0}, "ground_state": {"method": "r²SCAN", "program": "dft", "energy_above_hull_meV_per_atom": 55, "band_gap_eV": 0.0, "band_gap_with_spin_orbit_eV": 0.0, "magnetic_order": "ferromagnetic", "kind_of_order_is_decided_in_this_method": false}, "notes_on_the_results": {"notes": ["Neither spin has a gap at the Fermi level in HSE06.", "The remaining notes are on the crystal's structure and ground state.", "The magnetic order is undecided, since the lowest states are too close to rank with confidence."]}, "run_times": {"this_property": ["HSE06 single point with band energies (12 atoms, 75 k-points, bands at 14 k-points, spin-polarised): 2.2 min on 16 vCPUs (Intel Xeon).", "HSE06 single point (12 atoms, 75 k-points, spin-polarised): 2.0 min on 16 vCPUs (Intel Xeon).", "Together these used 66 vCPU-minutes."]}}